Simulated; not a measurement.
{"material": "A free film of polar orthorhombic (Pca2₁) Hf0.5Zr0.5O2 with (011) faces, 6 layers of cations thick, at its crystal's own lattice, with 1 × (F⁻ added on the polarisation's positive face and O replaced by F on its negative one) in the cell", "series": ["A free film of polar orthorhombic (Pca2₁) Hf0.5Zr0.5O2 with (011) faces, at its crystal's own lattice, with 1 × (F⁻ added on the polarisation's positive face and O replaced by F on its negative one) in the cell. What changes is the thickness.", "A free film of polar orthorhombic (Pca2₁) Hf0.5Zr0.5O2 with (011) faces, 6 layers of cations thick, at its crystal's own lattice. What changes is what cancels the polarisation's bound charge.", "A free film of a compound in the phase polar orthorhombic (Pca2₁) with (011) faces, 6 layers of cations thick, at its crystal's own lattice, with 1 × (F⁻ added on the polarisation's positive face and O replaced by F on its negative one) in the cell. What changes is the compound."], "method": "Plane-wave PAW DFT in VASP 6.6.1, with static nuclei and a 600 eV cutoff, on a neutral periodic film of Zr6Hf6O23F2 with 14 Å of vacuum and a dipole correction. It was cut from the crystal's r²SCAN+rVV10 structure (indexed on a cell of 5.248, 5.039 and 5.061 Å at 90.0°, 90.2° and 90.0°), with a face of 5.248 × 7.142 Å at 89.9°. Hf and Zr fill alternate planes, which cross the film. Energies are on a 2×1 k-mesh that is shifted off Γ. Levels are on a 2×2 one with Γ, which can miss a band's edge, and so are HSE06's energies, as differences from r²SCAN+rVV10's. One-shot HSE06 is HSE06's energy and levels on r²SCAN+rVV10's orbitals, without self-consistency. There is no vibrational energy, substrate or electrode. The learned potential PET-MAD, with an electrostatic term of ours, relaxed 1024 arrangements of a face on 2 cuts of the crystal, with the inside held, and then 40 whole films. With its steps, r²SCAN+rVV10 relaxed 3 structures, and this is the lowest that keeps the phase. The others ended +0.08 and +0.24 eV from it. No larger cell was searched, and no other phase unless the film fell into it. Every atom was free, with no symmetry. The other functionals' values are single points on that structure and on its crystal's. By our own marks, a film keeps its phase if at most a twentieth of its middle layers' bonds break, as few are new, and as vectors they lie within 0.35 Å of the crystal's on average. A bond that moves by over 1.2 Å counts as broken.", "known_errors": ["We have no measured energy for this sort of ending.", "The crystals' ionisation energies in HSE06, one-shot or self-consistent, against 9 from photoemission on oxides and GaN: 7% off on average (our mark is 10%), and 3 are too large in size; the changes between them are 71% off (mark 50%), and 24 of 27 go the right way. This missed our marks.", "A search with twice the effort, from another seed, found a lower form, by over 0.02 J/m², in 3 of 34 films with an ending or moved ions that keep their phase. The largest gain was 0.09 J/m², or 8% of their mean surface energy.", "The records give the forms so found, but a film with no such start may have missed as much.", "In PBEsol, Quantum ESPRESSO's energies for each area differ from VASP's by 1.1% on average, in 82 of our bare films.", "On average over the 306 of our bare Hf0.5Zr0.5O2 films that had both, one-shot HSE06 differs from self-consistent HSE06 by 0.2% in the energy for each area, +0.05 eV (+0.6%) in the ionisation energy and +0.13 eV (+2.4%) in the gap."], "doubts": ["Some of these results are doubtful; see the notes after them."], "thickness_at_the_crystal's_density_nm": 1.07, "r²SCAN+rVV10_phase": "Of the 53 bonds that its middle has as cut, it has broken 0, and it has made 1 new. As vectors they lie 0.13 Å from the crystal's. The coordination there is 6.7. So it keeps its phase.", "energies": {"about": "The film's energy over that of its crystal and the gases, for the area of its two faces, so it's their mean. The cell takes up 2 HF and gives off 1 H2O, as free molecules at 0 K.", "surface_energy_J_per_m2": {"r²SCAN+rVV10": 1.186, "r²SCAN": 0.951, "PBEsol": 0.897, "LDA": 1.081, "one-shot HSE06": 0.861, "HSE06": 0.858, "spread_as_percent_of_the_main_value": 28}, "the_compound's_usual_phase": "monoclinic (P2₁/c)", "the_film's_energy_over_that_phase's_crystal_and_the_gases_meV_per_cation": {"r²SCAN+rVV10": 501.2, "r²SCAN": 425.3, "PBEsol": 404.8, "LDA": 464.6, "one-shot HSE06": 401.8, "HSE06": 401.0}, "its_own_crystal's_part_of_that_meV_per_cation": {"r²SCAN+rVV10": 38.7, "r²SCAN": 54.6, "PBEsol": 55.2, "LDA": 43.3, "one-shot HSE06": 66.1, "HSE06": 66.5}, "energy_of_the_change_from_the_bare_film_eV": {"for": "each pair of charges", "r²SCAN+rVV10": -4.331, "r²SCAN": -4.251, "PBEsol": -3.996, "LDA": -4.309, "one-shot HSE06": -4.065, "HSE06": -4.052, "methods_agree_on_the_sign": "yes"}}, "r²SCAN+rVV10_stress": {"about": "The film's stress beyond its crystal's, as the mean of its two faces. It's positive where a face would shrink, and x is along the cell's first axis.", "surface_stress_N_per_m": {"xx": -0.12, "yy": 3.48, "xy": 0.01}}, "r²SCAN+rVV10_polarisation": {"the_crystal's_bound_charge_by_formal_charges": "0.91 e on each face of the cell (39 μC/cm²), positive on the bottom", "opposite_charge_of_the_moved_ions_e": 1, "cations'_mean_shift_against_the_anions_along_x_y_and_the_normal_A": {"in_the_crystal": [0.016, 0.204, -0.203], "in_the_film's_middle": [0.033, 0.222, -0.209]}, "about_that_shift": "The film's is the crystal's, plus the mean change in each middle cation's offset from the centre of the 8 anions that are its nearest in the unstrained crystal.", "that_shift_in_the_middle_along_the_crystal's_as_percent_of_it": 106}, "levels_eV": {"the_top's_vacuum_over_the_bottom's": {"r²SCAN+rVV10": -1.93, "r²SCAN": -1.94, "PBEsol": -1.81, "LDA": -1.79, "HSE06": -2.08}, "about_the_edges": "Against the vacuum beside each face. The film's own edges are its last filled and first empty levels, wherever in the film they lie. The crystal's edges are those of the bulk, placed by the mean potential at the middle layers' cations, so they leave out surface states and confinement.", "the_film's_own_edges": {"r²SCAN+rVV10": {"top": {"ionisation_energy": 6.35, "electron_affinity": 2.16}, "bottom": {"ionisation_energy": 8.29, "electron_affinity": 4.1}, "gap": 4.18}, "one-shot HSE06": {"top": {"ionisation_energy": 7.1, "electron_affinity": 1.7}, "bottom": {"ionisation_energy": 9.03, "electron_affinity": 3.63}, "gap": 5.4}, "HSE06": {"top": {"ionisation_energy": 6.98, "electron_affinity": 1.75}, "bottom": {"ionisation_energy": 9.06, "electron_affinity": 3.83}, "gap": 5.23}}, "the_crystal's_edges": {"r²SCAN+rVV10": {"top": {"ionisation_energy": 6.66, "electron_affinity": 2.09}, "bottom": {"ionisation_energy": 8.6, "electron_affinity": 4.03}, "gap": 4.58}, "one-shot HSE06": {"top": {"ionisation_energy": 7.42, "electron_affinity": 1.62}, "bottom": {"ionisation_energy": 9.35, "electron_affinity": 3.56}, "gap": 5.79}, "HSE06": {"top": {"ionisation_energy": 7.35, "electron_affinity": 1.64}, "bottom": {"ionisation_energy": 9.43, "electron_affinity": 3.72}, "gap": 5.71}}, "change_in_the_crystal's_ionisation_energy_from_the_bare_film_as_the_faces'_mean": {"r²SCAN+rVV10": 0.74, "one-shot HSE06": 0.75, "HSE06": 0.77, "methods_agree_on_the_sign": "yes"}}, "r²SCAN+rVV10_structure": {"about": "Coordinations are Hoppe's effective ones, with their weighted bond lengths. An anion's charge is Bader's, with its hydrogens'. A face's anions are those down to 1.2 Å under its outer layer of cations.", "space_group_within_0.05_A": "P1", "its_cut_leaves_two_like_faces": false, "the_crystal": {"coordination": 6.8, "bond_A": 2.139, "bader_charge_e": 2.67, "anions": ["4 O on 3 cations at 2.11 Å, -1.33 e", "4 O on 4 cations at 2.18 Å, -1.34 e"]}, "layers_of_cations_from_the_top": {"coordination": [5.3, 6.8, 6.6, 6.8, 6.5, 5.5], "bond_A": [2.079, 2.143, 2.138, 2.143, 2.134, 2.075], "bader_charge_e": [2.62, 2.69, 2.66, 2.67, 2.65, 2.64]}, "spacings_between_them_A": [1.596, 1.899, 1.712, 1.986, 1.391], "their_changes_from_the_crystal's_percent": [-10.2, 5.8, -3.7, 10.7, -21.7], "each_face's_anions_and_any_foreign_ones_inside": {"top": ["1 F on 2 cations at 2.20 Å, -0.79 e", "1 O on 2 cations at 2.03 Å, -1.28 e", "3 O on 3 cations at 2.11 Å, -1.31 e"], "bottom": ["1 F on 1 cation at 1.91 Å, -0.69 e", "1 O on 2 cations at 1.98 Å, -1.25 e", "3 O on 3 cations at 2.10 Å, -1.29 e"]}, "cell_A": [[5.248, 0.0, 0.0], [0.018, 7.142, 0.0], [0.0, 0.0, 25.4]], "fractional_positions": {"O": "0.4195 0.4774 0.7238; 0.2611 0.0042 0.7059; 0.7306 0.9643 0.6957; 0.1171 0.7142 0.6544; 0.2211 0.2547 0.6351; 0.6279 0.6489 0.6320; 0.7208 0.2201 0.6236; 0.3532 0.9636 0.5866; 0.8581 0.9024 0.5655; 0.2607 0.5113 0.5642; 0.7547 0.4697 0.5523; 0.1181 0.2228 0.5157; 0.6083 0.1346 0.4927; 0.2359 0.7621 0.4924; 0.7356 0.7213 0.4815; 0.8401 0.3833 0.4340; 0.3079 0.4716 0.4319; 0.2476 0.0220 0.4210; 0.7499 0.9747 0.4079; 0.1605 0.7411 0.3623; 0.6698 0.6226 0.3617; 0.2506 0.2538 0.3462; 0.7631 0.2427 0.3431", "F": "0.8720 0.3756 0.7022; 0.9915 0.9461 0.2762", "Zr": "0.4508 0.7395 0.6958; 0.9603 0.4765 0.6243; 0.4586 0.2343 0.5590; 0.9587 0.9879 0.4839; 0.4652 0.7517 0.4149; 0.9975 0.4765 0.3645", "Hf": "0.5050 0.2217 0.6923; 0.0081 0.9944 0.6382; 0.5295 0.7388 0.5539; 0.0287 0.5072 0.4942; 0.5222 0.2332 0.4069; 0.0192 0.0233 0.3478"}}, "notes_on_the_results": {"doubts": ["The bare film that its change counts from lies on another cut of the crystal, so that change includes rearranging the film from one cut to the other.", "The bare film that its change counts from is only metastable, 0.51 J/m² over one that has left the phase, in r²SCAN+rVV10."]}, "run_times": ["a crystal's r²SCAN+rVV10 relaxation in VASP, with steps from PET-MAD, 5 runs (12 to 24 atoms): 246 to 776 s each on 16 vCPUs (AMD EPYC, Intel Xeon).", "a search of the faces with the learned potential PET-MAD, 6 runs (36 to 37 atoms): 218 to 718 s each on 16 vCPUs (AMD EPYC, Intel Xeon).", "a film's r²SCAN+rVV10 relaxation in VASP, with steps from PET-MAD, 10 runs (36 to 37 atoms): 300 to 2,147 s each on 16 vCPUs (AMD EPYC, Intel Xeon).", "relaxations with the learned potential PET-MAD, 3 runs (36 to 37 atoms): 22 to 69 s each on 8 vCPUs (AMD EPYC, Intel Xeon).", "a film's single points in VASP, in r²SCAN+rVV10, r²SCAN, PBEsol and the LDA, with Bader's charges by critic2, 2 runs (36 to 37 atoms): 362 to 598 s each on 16 vCPUs (AMD EPYC, Intel Xeon).", "a film's one-shot HSE06 single point in VASP, after one in r²SCAN+rVV10, 2 runs (36 to 37 atoms): 500 to 503 s each on 16 vCPUs (AMD EPYC, Intel Xeon).", "a film's HSE06 single point in VASP, after one in r²SCAN+rVV10, 2 runs (36 to 37 atoms): 1,777 to 2,465 s each on 32 vCPUs (AMD EPYC, Intel Xeon).", "a crystal's single points in VASP, in r²SCAN+rVV10, r²SCAN, PBEsol and the LDA, with Bader's charges by critic2 (12 atoms): 135 s on 8 vCPUs (AMD EPYC).", "a crystal's one-shot HSE06 single point in VASP, after one in r²SCAN+rVV10, 3 runs (12 atoms): 174 to 210 s each on 8 vCPUs (AMD EPYC).", "a crystal's HSE06 single point in VASP, after one in r²SCAN+rVV10, 3 runs (12 atoms): 929 to 1,441 s each on 32 vCPUs (AMD EPYC).", "a crystal's single points in VASP, in r²SCAN+rVV10, r²SCAN, PBEsol and the LDA, with Bader's charges by critic2, 2 runs (12 atoms): 169 to 322 s each on 16 vCPUs (AMD EPYC).", "a molecule's r²SCAN+rVV10 relaxation in VASP, and its single points in the other functionals, 2 runs (2 to 3 atoms): 457 to 496 s each on 16 vCPUs (AMD EPYC)."]}